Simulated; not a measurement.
{"formula": "BaCuB2O5", "space_group": "C2", "property": "the electronic and static permittivities, Born charges and optical vibrations at Γ", "method": {"name": "the dielectric response, starting from the crystal as relaxed in revPBE+D3", "program": "our DFT code", "run_in": "revPBE+D3", "as_run": ["Our DFT code calculated the response to a field and the vibrations at Γ by perturbation theory in revPBE+D3, for the relaxed crystal, in its magnetic order."], "by_quantity": ["birefringence: revPBE+D3, of the electrons alone, at long wavelengths; in size", "refractive index: revPBE+D3, of the electrons alone, at long wavelengths"], "in_general": "Perturbation theory gives the electronic permittivity and, except in most magnets, the Born charges. Where it can't take the ground state's functional, another stands in. Harmonic vibrations give the ions' part. Against measurements, r²SCAN's electronic permittivity was typically 5% off (HSE06's 2%), at worst 31% high or 66% low, and the top frequency 3%. Across 120 crystals, r²SCAN's static permittivity was typically 4% off below 20, and 21% above. Our DFT code gives the electrons' response and force constants. A repeat uses VASP. Our own scripts take slopes where runs give only forces or Berry phases, impose symmetry and sum rules, find the modes, and apply Gonze and Lee's formulas.", "caveats": ["In our tests r²SCAN's ε∞ was 7% above measurement in GaAs, but 29% in Cu₂O, whose band edge has d states."]}, "notes": ["Our DFT code calculated the response to a field and the vibrations at Γ by perturbation theory in revPBE+D3, for the relaxed crystal, in its magnetic order."], "caution": "Some of these results are doubtful; see the notes after them.", "values": {"electronic_permittivity": 4.01, "static_permittivity": 9.2, "refractive_index": 2.001, "birefringence": 0.541, "lowest_optical_vibration_at_Γ_in_cm⁻¹": 91, "highest_vibration_at_Γ_without_the_longitudinal_shift_in_cm⁻¹": 1306, "highest_vibration_at_Γ_with_the_longitudinal_shift_in_cm⁻¹": 1392}, "structure": {"cell": {"a": 6.491, "b": 9.23, "c": 4.022, "beta": 96.79}, "sites": [["Ba", "2a", 0, 0, 0], ["Cu", "2b", 0, 0.5894, 0.5], ["B", "4c", 0.1785, 0.3041, 0.4004], ["O", "2b", 0, 0.2343, 0.5], ["O", "4c", 0.1896, 0.7243, 0.765], ["O", "4c", 0.2173, 0.448, 0.4649]], "relaxed_in": "revPBE+D3", "starting_structure": "a measured one from the Crystallography Open Database"}, "notes_on_the_results": {"notes": ["Electronic permittivity ε∞, with the ions held: 4.97 along b, and from 2.85 to 4.19 in the plane of a and c, with a mean of 4.01. Well below the gap and above the vibrations, the mean gives a refractive index of 2.001, and the birefringence is 0.541. In revPBE+D3, whose gaps are usually too narrow, the least direct gap is only 1.03 eV, so the index and the figures that follow from it may be too large. In our tests r²SCAN's ε∞ was 7% above measurement in GaAs, but 29% in Cu₂O, whose band edge has d states.", "Born charges in e, as means over directions: Ba +2.74, Cu +1.74 (principal values +0.79, +2.16 and +2.28), B +2.12 (principal values +0.38, +2.56 and +3.41), O1 −1.69 (principal values −2.77, −1.57 and −0.71), O2 −1.85 (principal values −3.02, −1.37 and −1.15), O3 −1.67 (principal values −2.42, −1.50 and −1.08).", "Static permittivity, with the ions free and the cell held: 11.6 along b, and from 6.83 to 9.03 in the plane of a and c, with a mean of 9.16. Of the 5.15 that the ions add to the mean, 1.32 comes from the vibration at 91 cm⁻¹ (kinetic energy 53% Ba, 25% Cu and 18% O), 0.61 from that at 125 cm⁻¹ (33% O, 32% Ba and 27% Cu) and 0.50 from that at 187 cm⁻¹ (83% O). The polar vibrations' mean frequency, weighted by what each adds and taken over inverse squares, is 130 cm⁻¹.", "Optical vibrations at Γ, without the longitudinal shift, run from 91 to 1306 cm⁻¹, and number 24. The lowest one's kinetic energy is 53% Ba, 25% Cu and 18% O, and the highest one's 75% B and 25% O. With the field that a long polar wave brings, the highest frequency in any direction is 1392 cm⁻¹."], "on_the_method": {"caveats": ["In revPBE+D3, whose gaps are usually too narrow, the least direct gap is only 1.03 eV, so the index and the figures that follow from it may be too large."]}}, "run_times": {"this_calculation": ["Our DFT code, revPBE+D3 DFPT Γ-point phonons, permittivity and Born charges with their ground state (18 atoms, 96 k-points, 384-point k-mesh for the field's response in a reduced basis, spin-polarised): 12 min on 16 vCPUs (AMD EPYC)."]}}